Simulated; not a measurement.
{"formula": "C14H28CoNa2O20", "space_group": "P-1", "property": "band gap", "method": {"name": "HSE06, without phonons or spin–orbit coupling", "program": "dft", "known_error": "In our tests on 44 magnetic insulators of 3d metals, HSE06 missed the measured gap, mostly an edge of absorption, by 0.7 eV on average, and was usually too wide."}, "notes": ["The least direct gap is taken within one spin.", "Excitations within a partly filled d shell can absorb light far below this gap.", "Coordinates of k are in the reciprocal axes of the conventional cell.", "The remaining notes are on the crystal's structure and ground state.", "r²SCAN+U+rVV10 can choose the wrong magnetic order, or give one to a crystal that really has none."], "caution": "The crystal's structure or ground state is in some doubt; see the notes after the results.", "values": {"band_gap_eV": 3.67, "gap_type": "between opposite spins", "valence_top_at": "zone-boundary point k = (0, 0.5, 0)", "conduction_bottom_at": "zone-boundary point k = (0.5, 0, 0)", "least_direct_gap_eV": 3.73, "least_direct_gap_at": "zone-boundary point k = (0, 0.5, 0)", "sizes_of_the_largest_moments_within_atomic_spheres_μB": {"Co": 2.63}}, "structure": {"cell": {"a": 6.968, "b": 8.064, "c": 10.861, "alpha": 71.93, "beta": 75.85, "gamma": 78.42}, "sites": [["Na", "2i", 0.4343, 0.9205, 0.801], ["Co", "1a", 0, 0, 0], ["H", "2i", 0.0382, 0.8347, 0.8188], ["H", "2i", 0.0956, 0.7026, 0.9549], ["H", "2i", 0.1538, 0.1572, 0.3281], ["H", "2i", 0.1773, 0.9826, 0.293], ["H", "2i", 0.173, 0.157, 0.6782], ["H", "2i", 0.1708, 0.0175, 0.6129], ["H", "2i", 0.2397, 0.5991, 0.7218], ["H", "2i", 0.2736, 0.3861, 0.0628], ["H", "2i", 0.3129, 0.1346, 1.004], ["H", "2i", 0.3347, 0.9363, 0.08], ["H", "2i", 0.341, 0.2045, 0.4417], ["H", "2i", 0.3929, 0.7361, 0.4889], ["H", "2i", 0.3727, 0.3573, 0.3063], ["H", "2i", 0.4569, 0.3593, 0.949], ["C", "2i", 0.016, 0.625, 0.1892], ["C", "2i", 0.0338, 0.4819, 0.6702], ["C", "2i", 0.0455, 0.5381, 0.4329], ["C", "2i", 0.1829, 0.5849, 0.6417], ["C", "2i", 0.2105, 0.6317, 0.4082], ["C", "2i", 0.27, 0.661, 0.5107], ["C", "2i", 0.3408, 0.6862, 0.2746], ["O", "2i", 0.0057, 0.2091, 0.8263], ["O", "2i", 0.0601, 0.5516, 0.0984], ["O", "2i", 0.0758, 0.0803, 0.3116], ["O", "2i", 0.1178, 0.8168, 0.8872], ["O", "2i", 0.2611, 0.0916, 0.6188], ["O", "2i", 0.2891, 0.0184, 1.0009], ["O", "2i", 0.3695, 0.23, 0.3455], ["O", "2i", 0.3854, 0.8415, 0.2346], ["O", "2i", 0.3844, 0.3, 0.0369], ["O", "2i", 0.4038, 0.5723, 0.2119]], "relaxed_in": "r²SCAN+U+rVV10 (U = 2.3 eV on Co)", "starting_structure": "a measured one from the Crystallography Open Database"}, "ground_state": {"method": "r²SCAN+U+rVV10", "program": "dft", "energy_above_hull_meV_per_atom": 73, "band_gap_eV": 2.93, "magnetic_order": "ferromagnetic", "kind_of_order_is_decided_in_this_method": false}, "notes_on_the_results": {"notes": ["The valence top is in the majority spin, and the conduction bottom in the other.", "The remaining notes are on the crystal's structure and ground state.", "The magnetic order is undecided, since the lowest states are too close to rank with confidence."]}, "run_times": {"this_property": ["HSE06 single point with band energies (65 atoms, 18 k-points, bands at 7 k-points, spin-polarised): 2.0 min on 32 vCPUs (AMD EPYC)."]}}